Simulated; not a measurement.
{"formula": "VW2Cr3", "space_group": "P4/mmm", "property": "magnetic ground state among collinear orders", "method": {"name": "r²SCAN", "program": "dft", "known_error": "On metals of V to Ni other than oxides and halides in our tests, it told rightly whether a magnet has a net moment or is an antiferromagnet in 82 of 96, made strong magnets' net moments 14% too large on average, and gave moments to 13 of 22 that have no magnetic order. Its competing phases and elements may have used any of our builds. Put on one zero, their energies agreed within 0.13 meV per atom in nine of ten, but about one magnetic run in fifty ended in another state."}, "notes": ["The moments are spins alone, and a site's is that within a sphere whose radius is about 0.4 of its atom's shortest bond.", "A label such as Cr1 counts that element's sites, in the structure's order.", "The values with spin–orbit coupling rest on a further run, with no atom moved and the spins started along c. All the others leave it out.", "Moments that are too large can reverse the polarisation's sign, as they do in iron.", "r²SCAN puts the magnetic metals Cr, Fe and Co too low in energy beside many of their compounds, so one that has been made can seem unstable, most of all where that element is among its competing phases.", "In our tests r²SCAN made most magnetic metals' net moments too large, a few by over half. A weak moment can be several times too large, and even a large one may not be real."], "caution": "Some of these results are doubtful; see the notes after them.", "structure": {"cell": {"a": 2.991, "c": 8.944}, "sites": [["V", "1a", 0, 0, 0], ["W", "2g", 0, 0, 0.3306], ["Cr", "1d", 0.5, 0.5, 0.5], ["Cr", "2h", 0.5, 0.5, 0.1628]], "relaxed_in": "r²SCAN", "starting_structure": "a calculated one from the Alexandria database"}, "values": {"magnetic_order": "ferrimagnetic", "kind_of_order_is_decided_in_this_method": true, "net_moment_μB_per_formula_unit": 0.79, "magnetisation_T": 0.11, "site_moments_μB": {"V": -0.99, "W": -0.31, "Cr1": 0.49, "Cr2": 1.08}, "spin_polarisation_at_fermi_level_percent": -25, "with_spin_orbit": {"sizes_of_spin_moments_μB": {"V": 0.99, "W": 0.3, "Cr": {"from": 0.51, "to": 1.11}}, "net_spin_moment_μB_per_formula_unit": 0.9}, "without_it_on_the_same_k_points": {"sizes_of_spin_moments_μB": {"V": 1.0, "W": 0.3, "Cr": {"from": 0.51, "to": 1.1}}, "net_spin_moment_μB_per_formula_unit": 0.85}, "list_of_orders": [{"order": "the ground state's order (spins opposed in all of the Cr2–V pairs at 2.57 Å)", "energy_meV_per_magnetic_atom": 0}, {"order": "no moments", "energy_meV_per_magnetic_atom": 34}]}, "ground_state": {"method": "r²SCAN", "program": "dft", "energy_above_hull_meV_per_atom": 132}, "notes_on_the_results": {"notes": ["By their coarse meshes of k-points, the list's energies can be several meV off.", "The polarisation is averaged over about 0.1 eV, and is negative since it favours the minority spin.", "Spins are opposed in all of the Cr2–V pairs at 2.57 Å and in none of the Cr2–Cr2 pairs at 2.91 Å.", "This is the lowest state found from 22 collinear starts. The list's distances and energies, per magnetic atom, are from rougher runs with fewer k-points, on the structure relaxed from parallel spins. Some spins of a parallel start turned over by themselves, so there is no relaxed parallel state to compare with. The atoms that count as magnetic here are all of the V and 2/3 of the Cr."]}}